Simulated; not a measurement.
{"material": "amorphous SiO₂/largely crystalline HfO₂ with an oxide layer of 75% Al and 25% Te", "family": "dipole layers between amorphous silica and largely crystalline hafnia", "design": {"dopant": "Al", "codopant": "Te", "share": 25}, "added_cations_1e14_per_cm2": {"Al": 5.44, "Te": 1.81}, "method": "Learned potentials made this structure. NEP89 quenched the two films, and PET-MAD relaxed them, and then, with every mass set to 25 u, melted the middle of the stack at 5000 K, held it at 3200 K for 4.5 ps, cooled it to 1400 K in 9 ps and then to 100 K, and relaxed it. r²SCAN at 500 eV (PAW, Γ point, dipole correction) then relaxed it for up to 12 steps, towards 0.12 eV/Å. Atoms tagged 0 stayed where the potentials put them, and those tagged 2 moved as one body. The undoped stacks' and crystalline oxides' values were calculated beforehand in the DFT code, with the same PAW files. A threshold shift is the vacuum step of a blank, which is the same stack with a layer of HfO₂, less this stack's.", "check_against_measurements": "This method missed its check: for six elements, differences between mean shifts were 0.32 V off, where 0.25 was allowed and predicting no change gives 0.44. That supports a large change's direction, and not its size. The other quantities are unchecked. Measured with Al alone, in other stacks: +40 mV for each 10¹⁴/cm² (Suarez-Segovia et al., IEEE Electron Device Letters), and +0.12 V for 0.56 nm of its oxide (Zheng et al., IEEE Transactions on Electron Devices, 2022). No measured shift was compared for Te.", "limits": "There is no silicon channel, gate metal or fixed charge, and the layer was put at the interface by hand. The potentials have no explicit long-range electrostatics. PET-MAD's energies favour large dipoles more than r²SCAN's do, so it probably exaggerates differences between layers. The slab's free faces can set its gap. The melt's height is fixed by an assumed volume for each oxide, which the added thickness mostly repeats.", "note": "This is one small glass. Its step scatters from glass to glass by 0.6 to 1.2 V, depending on the layer, so only the mean of many is a prediction. A state's shares are as the DFT code divides it among the atoms, and another division would give other shares.", "zero_of_the_shifts": "The blank only adds HfO₂ to HfO₂, which should shift nothing, yet its vacuum step lies 0.26 ± 0.05 V from that of the stack with no layer, for an unknown cause. So the zero of these shifts is unsure by about that much, and those from the blank were mostly more negative than the measured ones. This layer's mean shift is negative from the blank and positive from the stack with no layer, so the calculation doesn't show which way it moves a threshold.", "threshold_shift_of_all_cells_V": {"mean": -0.056, "standard_error": 0.079, "cells": 127, "mean_from_the_stack_with_no_layer": 0.21}, "r2SCAN": {"vacuum_step_hafnia_less_silica_eV": -1.688, "slab_gap_eV": 3.996, "highest_filled_state_shares": {"O": 0.95, "Si": 0.03, "Hf": 0.0, "Al": 0.02, "Te": 0.0}, "lowest_empty_state_shares": {"O": 0.42, "Si": 0.01, "Hf": 0.2, "Al": 0.01, "Te": 0.36}, "threshold_shift_V": 0.672, "largest_force_left_eV_per_angstrom": 0.078, "dopants": {"Al": {"effective_coordination_number": 3.88, "oxygen_bond_angstrom": 1.767, "share_of_its_oxygens_on_Si": 0.65, "share_of_its_oxygens_on_Hf": 0.35}, "Te": {"effective_coordination_number": 3.01, "oxygen_bond_angstrom": 1.897, "share_of_its_oxygens_on_Si": 0.0, "share_of_its_oxygens_on_Hf": 0.67}}, "Si_O_Si_bridges": 39, "oxygens_on_one_Si": 18, "O_O_bonds": 0}, "structure_from_the_learned_potentials": {"cell_angstrom": [10.5, 10.5, 29.0], "elements": "O Si O O O Si Si Si Si O O Si O O O O Si O O O O O O Si O Si O O O O O Si O O O O Si O O Si O O Si O Si Si O O O Si Si Si Si O Si Si O Si O O O Si Si O O O O O O O O O O Hf O O O Hf Hf Hf O O O Hf O O O O Hf Hf Hf Hf O Hf Hf O O O O O Hf Hf O O O Hf Hf Hf O O O O O O O Hf O O O O O O O Hf O O Hf Hf Hf O O Hf O O O O Hf O O O O O O Hf O O O O O O Al O Al Al O Te O O Te O O Al O Al Al", "tags": "100111011111110000011000110101110111101010111000010100011101000001110001222211122121211111112122112221212221222211121112211212122111221122112212111111111111111111111", "positions_angstrom": [[5.958, 10.242, 11.776], [4.524, 10.298, 5.891], [1.972, 4.996, 6.437], [3.152, 10.384, 9.871], [1.572, 4.558, 10.513], [8.016, 1.932, 13.396], [3.104, 3.962, 7.007], [8.198, 6.966, 10.96], [6.047, 8.857, 11.029], [1.172, 8.659, 10.012], [8.096, 6.179, 12.412], [1.897, 9.882, 10.788], [6.439, 1.665, 13.278], [9.011, 0.99, 12.353], [4.598, 0.019, 7.529], [3.506, 0.895, 5.228], [0.924, 6.164, 6.902], [7.426, 4.479, 6.284], [9.435, 8.549, 8.601], [1.546, 2.783, 12.556], [7.285, 6.254, 9.838], [1.912, 10.171, 6.832], [0.801, 6.593, 8.471], [9.848, 1.529, 6.235], [10.493, 9.659, 15.597], [7.441, 7.902, 15.4], [3.828, 8.836, 5.667], [10.04, 2.858, 10.867], [4.62, 3.964, 6.34], [3.006, 6.71, 12.861], [4.0, 5.805, 10.6], [0.077, 7.685, 9.402], [3.237, 8.404, 8.185], [8.123, 3.531, 13.373], [3.916, 3.394, 13.933], [2.812, 8.514, 14.984], [5.297, 0.497, 13.044], [7.57, 10.186, 7.484], [0.086, 4.932, 12.673], [2.565, 8.672, 6.711], [0.729, 0.51, 10.966], [9.697, 3.078, 6.642], [0.694, 3.787, 11.654], [5.277, 7.703, 11.859], [4.651, 4.672, 14.485], [2.15, 1.126, 6.11], [9.974, 0.565, 7.548], [9.91, 5.659, 6.518], [6.497, 2.114, 6.871], [3.166, 4.48, 10.096], [7.138, 0.727, 6.3], [9.803, 1.255, 10.876], [8.919, 4.444, 6.99], [8.658, 4.427, 8.608], [4.135, 9.626, 8.814], [7.286, 4.657, 9.474], [5.445, 9.025, 9.541], [4.337, 6.412, 12.04], [6.092, 4.233, 8.486], [2.353, 9.398, 12.227], [2.488, 2.455, 7.006], [8.942, 10.105, 8.366], [6.124, 3.7, 6.943], [1.508, 7.546, 6.228], [8.492, 1.073, 5.456], [7.107, 3.946, 10.892], [8.876, 0.475, 9.783], [9.772, 6.96, 10.611], [3.309, 4.565, 8.472], [6.03, 0.002, 5.355], [0.724, 1.404, 5.378], [3.879, 1.057, 12.672], [3.58, 2.666, 21.954], [5.33, 3.783, 22.236], [0.083, 5.193, 21.754], [5.323, 5.154, 23.705], [5.843, 7.642, 15.476], [5.917, 7.93, 18.044], [7.047, 5.086, 19.438], [7.082, 1.2, 23.345], [7.08, 10.443, 21.763], [0.368, 1.731, 17.983], [1.828, 10.403, 23.717], [7.116, 1.884, 19.703], [7.077, 7.917, 21.946], [5.525, 6.494, 19.578], [7.765, 8.578, 16.838], [9.126, 8.817, 20.197], [1.322, 8.438, 16.582], [3.39, 6.49, 19.459], [10.265, 7.241, 19.798], [3.622, 10.28, 18.632], [3.568, 5.194, 21.754], [0.494, 1.362, 19.994], [8.833, 3.781, 22.239], [8.826, 5.156, 23.706], [6.49, 3.17, 18.088], [5.538, 3.639, 20.22], [8.835, 10.404, 23.715], [5.33, 10.404, 23.719], [5.327, 9.034, 22.246], [3.736, 2.93, 19.481], [3.577, 10.442, 21.762], [1.694, 7.034, 20.236], [0.082, 2.666, 21.956], [3.573, 6.445, 23.339], [1.83, 3.784, 22.242], [8.636, 9.69, 18.44], [0.081, 10.444, 21.758], [0.076, 7.918, 21.949], [5.334, 2.346, 23.765], [1.822, 7.597, 23.769], [8.31, 3.474, 20.049], [6.875, 6.003, 17.561], [6.056, 4.411, 15.254], [3.581, 1.197, 23.345], [3.196, 1.895, 17.761], [4.804, 9.403, 17.061], [8.97, 0.857, 19.756], [1.832, 2.346, 23.772], [5.328, 7.594, 23.767], [0.259, 8.107, 13.351], [7.712, 1.007, 17.716], [7.075, 6.447, 23.335], [1.543, 3.93, 16.636], [7.072, 5.192, 21.75], [9.987, 6.317, 13.859], [8.828, 9.034, 22.242], [0.082, 1.195, 23.346], [10.331, 8.322, 18.056], [1.89, 0.03, 19.78], [9.573, 9.928, 13.981], [7.084, 2.668, 21.952], [8.823, 7.596, 23.766], [8.783, 6.046, 19.525], [1.818, 2.94, 20.188], [1.826, 9.034, 22.242], [3.575, 7.917, 21.955], [8.354, 3.668, 16.341], [3.51, 4.677, 18.683], [1.826, 5.154, 23.716], [8.831, 2.347, 23.772], [6.857, 9.222, 19.12], [0.076, 6.448, 23.339], [8.61, 1.153, 14.719], [5.001, 1.161, 19.437], [0.809, 6.395, 15.384], [5.241, 10.072, 14.34], [4.102, 8.434, 19.217], [3.684, 5.556, 15.391], [2.15, 8.141, 13.364], [3.779, 3.251, 10.907], [2.184, 5.539, 16.262], [7.115, 4.656, 12.464], [8.065, 8.745, 14.165], [7.051, 2.288, 16.451], [5.345, 5.36, 12.989], [2.378, 6.833, 17.523], [1.636, 2.054, 16.639], [7.635, 8.476, 11.035], [8.237, 6.417, 15.193], [7.372, 5.148, 16.135], [2.216, 10.01, 17.213], [4.53, 8.929, 15.378], [3.282, 2.636, 12.477]]}, "structure_after_r2SCAN": {"cell_angstrom": [10.5, 10.5, 29.0], "elements": "O Si O O O Si Si Si Si O O Si O O O O Si O O O O O O Si O Si O O O O O Si O O O O Si O O Si O O Si O Si Si O O O Si Si Si Si O Si Si O Si O O O Si Si O O O O O O O O O O Hf O O O Hf Hf Hf O O O Hf O O O O Hf Hf Hf Hf O Hf Hf O O O O O Hf Hf O O O Hf Hf Hf O O O O O O O Hf O O O O O O O Hf O O Hf Hf Hf O O Hf O O O O Hf O O O O O O Hf O O O O O O Al O Al Al O Te O O Te O O Al O Al Al", "tags": "100111011111110000011000110101110111101010111000010100011101000001110001222211122121211111112122112221212221222211121112211212122111221122112212111111111111111111111", "positions_angstrom": [[6.007, 10.21, 11.8], [4.524, 10.298, 5.891], [1.972, 4.996, 6.437], [3.139, 10.402, 9.842], [1.611, 4.55, 10.507], [8.053, 1.885, 13.376], [3.104, 3.962, 7.007], [8.198, 6.936, 10.946], [6.06, 8.835, 11.033], [1.17, 8.651, 10.008], [8.108, 6.142, 12.392], [1.923, 9.853, 10.78], [6.469, 1.64, 13.278], [9.036, 0.967, 12.334], [4.598, 0.019, 7.529], [3.506, 0.895, 5.228], [0.924, 6.164, 6.902], [7.426, 4.479, 6.284], [9.435, 8.549, 8.601], [1.59, 2.762, 12.536], [7.268, 6.229, 9.839], [1.912, 10.171, 6.832], [0.801, 6.593, 8.471], [9.848, 1.529, 6.235], [10.496, 9.575, 15.565], [7.462, 7.766, 15.307], [3.828, 8.836, 5.667], [10.093, 2.823, 10.833], [4.62, 3.964, 6.34], [3.037, 6.625, 12.828], [4.059, 5.774, 10.573], [0.073, 7.682, 9.397], [3.237, 8.404, 8.185], [8.182, 3.483, 13.354], [3.951, 3.342, 13.89], [2.84, 8.42, 14.924], [5.327, 0.469, 13.051], [7.57, 10.186, 7.484], [0.104, 4.897, 12.629], [2.565, 8.672, 6.711], [0.749, 0.462, 11.029], [9.697, 3.078, 6.642], [0.734, 3.754, 11.626], [5.301, 7.679, 11.871], [4.698, 4.614, 14.436], [2.15, 1.126, 6.11], [9.974, 0.565, 7.548], [9.91, 5.659, 6.518], [6.497, 2.114, 6.871], [3.202, 4.463, 10.086], [7.138, 0.727, 6.3], [9.838, 1.224, 10.874], [8.919, 4.444, 6.99], [8.658, 4.427, 8.608], [4.135, 9.626, 8.814], [7.288, 4.633, 9.474], [5.432, 9.019, 9.559], [4.382, 6.37, 12.018], [6.092, 4.233, 8.486], [2.448, 9.321, 12.177], [2.488, 2.455, 7.006], [8.942, 10.105, 8.366], [6.124, 3.7, 6.943], [1.508, 7.546, 6.228], [8.492, 1.073, 5.456], [7.142, 3.905, 10.887], [8.901, 0.452, 9.791], [9.771, 6.939, 10.598], [3.309, 4.565, 8.472], [6.03, 0.002, 5.355], [0.724, 1.404, 5.378], [3.914, 1.015, 12.638], [3.557, 2.404, 21.859], [5.308, 3.521, 22.14], [0.061, 4.931, 21.658], [5.301, 4.892, 23.609], [5.867, 7.53, 15.292], [5.926, 7.757, 17.995], [7.037, 4.871, 19.342], [7.06, 0.938, 23.25], [7.058, 10.181, 21.668], [0.368, 1.64, 17.896], [1.806, 10.142, 23.622], [7.099, 1.666, 19.619], [7.055, 7.655, 21.851], [5.527, 6.294, 19.504], [7.758, 8.414, 16.758], [9.11, 8.572, 20.099], [1.328, 8.299, 16.513], [3.393, 6.348, 19.418], [10.257, 7.021, 19.692], [3.626, 10.11, 18.575], [3.546, 4.932, 21.658], [0.465, 1.214, 19.894], [8.811, 3.52, 22.143], [8.804, 4.894, 23.61], [6.51, 2.995, 18.016], [5.528, 3.427, 20.131], [8.813, 10.142, 23.62], [5.308, 10.142, 23.623], [5.305, 8.772, 22.15], [3.718, 2.781, 19.379], [3.554, 10.18, 21.666], [1.693, 6.938, 20.164], [0.06, 2.405, 21.861], [3.551, 6.183, 23.244], [1.808, 3.522, 22.147], [8.65, 9.491, 18.354], [0.059, 10.182, 21.662], [0.054, 7.656, 21.854], [5.311, 2.085, 23.669], [1.8, 7.335, 23.673], [8.303, 3.244, 19.976], [6.896, 5.845, 17.481], [6.113, 4.325, 15.166], [3.559, 0.935, 23.25], [3.198, 1.761, 17.657], [4.802, 9.203, 17.008], [8.968, 0.642, 19.667], [1.81, 2.084, 23.677], [5.306, 7.332, 23.672], [0.314, 8.06, 13.293], [7.74, 0.827, 17.61], [7.053, 6.185, 23.239], [1.575, 3.818, 16.554], [7.05, 4.931, 21.654], [10.008, 6.28, 13.798], [8.806, 8.773, 22.146], [0.06, 0.933, 23.25], [10.323, 8.127, 17.958], [1.884, -0.074, 19.683], [9.621, 9.854, 13.937], [7.062, 2.406, 21.856], [8.801, 7.334, 23.67], [8.776, 5.818, 19.456], [1.798, 2.794, 20.089], [1.804, 8.773, 22.147], [3.553, 7.655, 21.86], [8.383, 3.51, 16.302], [3.506, 4.537, 18.627], [1.804, 4.893, 23.62], [8.809, 2.085, 23.676], [6.868, 9.052, 19.043], [0.054, 6.186, 23.243], [8.632, 1.08, 14.697], [5.004, 0.989, 19.335], [0.844, 6.306, 15.314], [5.259, 10.062, 14.363], [4.142, 8.284, 19.204], [3.737, 5.486, 15.36], [2.191, 8.068, 13.301], [3.81, 3.22, 10.878], [2.217, 5.432, 16.195], [7.149, 4.603, 12.463], [8.151, 8.624, 14.112], [7.088, 2.128, 16.388], [5.38, 5.312, 12.953], [2.395, 6.706, 17.474], [1.633, 1.953, 16.56], [7.645, 8.448, 11.018], [8.283, 6.294, 15.14], [7.438, 5.001, 16.065], [2.219, 9.85, 17.168], [4.563, 8.817, 15.303], [3.322, 2.594, 12.438]]}, "run_times": ["melt and quench of 2 cells with the learned potential PET-MAD, 64 runs (165 atoms): 1,908 to 4,987 s each on 4 vCPUs (AMD EPYC, Intel Xeon).", "r²SCAN relaxation, 128 runs (165 atoms): 108 to 736 s each on 16 vCPUs (AMD EPYC, Intel Xeon).", "HSE06 single point, 4 runs (165 atoms): 373 to 729 s each on 16 vCPUs (AMD EPYC, Intel Xeon)."]}